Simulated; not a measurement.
{"formula": "LiSbF4", "space_group": "P2_13", "property": "surface energy and band edges", "of": {"face": "(2 1 0)", "termination": "F, with Sb at 0.16 Å beneath it as cut"}, "method": {"name": "r²SCAN on a slab, with HSE06 for the band edges that are marked so", "program": "dft", "known_error": "In our tests on ten faces, ionisation energies were on average 0.4 eV off in HSE06 and 0.8 in r²SCAN, and up to 1.1 and 1.7 too low (MgO), and seven faces' affinities 0.3 and 0.4 eV off on average, and up to 0.9 and 1.2; the surface energy is untested."}, "notes": ["The band edges are the crystal's own, and leave out the face's states in the gap.", "The cut breaks 3.8 Li–F (1.84 to 1.85 Å) and 3.8 Sb–F (1.97 Å) bonds per nm², besides 3.8 Sb–F (2.54 Å) contacts, for the two new faces together.", "The slab is bare and stoichiometric. A learned potential (PET-OMat) chose its cut and starting positions, from which r²SCAN relaxed it, with its middle held. A reconstruction may have been missed.", "The values leave out spin–orbit coupling.", "The remaining notes are on the crystal's structure and ground state.", "The gap of a halide in r²SCAN is typically 25 to 35% too narrow, by our tests."], "caution": "Some of these results are doubtful; see the notes after them.", "structure": {"cell": {"a": 6.845}, "sites": [["Li", "4a", 0.0837, 0.0837, 0.0837], ["Sb", "4a", 0.3999, 0.3999, 0.3999], ["F", "4a", 0.928, 0.928, 0.928], ["F", "12b", 0.039, 0.6252, 0.1806]], "relaxed_in": "r²SCAN", "starting_structure": "a calculated one from the Materials Project", "slab": {"atoms": 144, "thickness_A": 18.4, "surface_cell": {"a": 6.85, "b": 15.31, "gamma": 90.0}}}, "values": {"surface_energy_J_per_m2": 0.38, "ionisation_energy_eV": 7.15, "electron_affinity_eV": 1.36, "ionisation_energy_hse06_eV": 7.75, "electron_affinity_hse06_eV": 1.07, "gap_at_face_eV": 4.53, "filled_surface_states_above_valence_top_eV": 0.54, "empty_surface_states_below_conduction_bottom_eV": 0.73, "tensile_surface_stress_averaged_over_directions_N_per_m": 0.1, "outer_atoms_move_out_from_slab_middle_A": {"F": -1.37}}, "ground_state": {"method": "r²SCAN", "program": "dft", "energy_above_hull_meV_per_atom": 0, "magnetic_order": "none"}, "notes_on_the_results": {"notes": ["Relaxing forms new Li–F bonds of 1.84 Å in place of severed ones.", "It moves F atoms by up to 2.5 Å, so the values are of a face that has rearranged, and may no longer end as it was cut.", "The surface energy isn't converged with thickness: a thinner slab gives 0.43 J/m².", "The gap at the face isn't converged with thickness: a thinner slab's is at most 4.07 eV.", "The surface stress isn't converged with thickness: a thinner slab gives -0.1 N/m.", "Another cut of this face gives 0.33 J/m².", "The remaining notes are on the crystal's structure and ground state.", "Learned potentials relaxed some other structures of this formula and put them higher, and DFT didn't calculate them, so one may still be lower."]}, "run_times": {"this_property": ["The learned potential PET-OMat, first guess at the structure, which DFT may not use (24 atoms): 10 s on 4 vCPUs (AMD EPYC).", "The learned potential PET-OMat, screening and relaxations of candidate slabs, 4 runs: from 2.4 min (at most 128 atoms, 1 face) to 9.1 min (at most 128 atoms, 8 faces) on 16 vCPUs, summing to 21 min.", "r²SCAN relaxation in a fixed cell, 10 runs (cell with vacuum): from 38 s (72 atoms, 6 k-points, 10 steps) to 3.5 min (144 atoms, 6 k-points, 9 steps) on 16 vCPUs, summing to 14 min.", "r²SCAN single point, 14 runs (cell with vacuum): from 15 s (72 atoms, 9 k-points) to 97 s (144 atoms, 6 k-points) on 16 vCPUs, summing to 9.3 min.", "r²SCAN single point, 4 runs: from 24 s (24 atoms, 36 k-points) to 34 s (48 atoms, 4 k-points, cell with vacuum) on 4 vCPUs (Intel Xeon), summing to 2.0 min.", "r²SCAN single point with band energies, 5 runs (cell with vacuum): from 55 s (72 atoms, 9 k-points, bands at 16 k-points) to 3.5 min (144 atoms, 6 k-points, bands at 14 k-points) on 16 vCPUs, summing to 10 min.", "r²SCAN single point with band energies (24 atoms, 3×3×3 k-mesh, bands at 1 k-point): 11 s on 4 vCPUs (Intel Xeon).", "HSE06 single point with band energies (24 atoms, 3×3×3 k-mesh, bands at 3 k-points): 43 s on 16 vCPUs (AMD EPYC).", "HSE06 single point, 5 runs (cell with vacuum): from 49 s (48 atoms, 4 k-points) to 1.9 min (96 atoms, 2 k-points) on 16 vCPUs (Intel Xeon), summing to 7.6 min.", "Together these used 17 vCPU-hours.", "These runs were for 5 cuts of its faces together."]}}